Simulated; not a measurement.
{"formula": "Sr2In3", "space_group": "Fdd2", "property": "orbital make-up of the electronic states", "method": {"name": "r²SCAN, with Löwdin's projections of the states", "program": "our DFT code", "known_error": "In our tests on 61 crystals, our DFT code and VASP agreed within 0.05 eV on a centre and 1 point on a share nine times in ten, but another choice of orbitals often changes a share by 10 to 60% of itself, and typically moves a centre by 0.1 eV, or by 0.3 for an early metal's d and 0.7 for a metal's p."}, "notes": ["Our DFT code projects the states on free atoms' orbitals, made orthogonal by Löwdin's method, and our own script averages over energy, so counts and shares are approximate.", "A shell's centre is the mean energy of the middle 80% of its filled states, over all its element's atoms, and its marks are the means around their 10% and 90% points. Its count includes its share of the bonds, so a formally empty shell has one too.", "Energies are from the Fermi level, and states are counted down to −17 eV. A shell may have gaps between its marks, so its centre is a mean and needn't be a level. Weight in a distant band can pull a mark far out, and the centre too.", "Densities of states are of both spins, and are converged to about 5%, except beside narrow peaks and in dips. Those at the Fermi level are averaged over about 0.1 eV, so beside a steep edge they take in its tail.", "The rest of the states lies in shells that aren't named, such as most elements' outer s, or in no orbital, as between the atoms. Most metals' empty p shells aren't projected on, so their neighbours' counts and shares take in part of that weight.", "The empty d shell of Sr is projected on for the shares, and not for the counts.", "The d shell of Sr is wide enough to take in part of the neighbours' states, so its weight at the Fermi level can be too high.", "These states are calculated without spin–orbit coupling, which would split In 5p."], "values": {"filled_shells": {"In 5s": {"electrons_per_atom": 1.3, "centre_eV": -5.11, "lower_mark_eV": -7.5, "upper_mark_eV": -2.1}, "In 5p": {"electrons_per_atom": 2.5, "centre_eV": -1.81, "lower_mark_eV": -5.6, "upper_mark_eV": -0.3}}, "states_at_the_fermi_level_per_eV_per_atom": 0.44, "mean_states_per_eV_per_atom_in_ranges_from_the_fermi_level": {"−1.5 to 0 eV": 0.66, "−0.3 to 0 eV": 0.62, "0 to 0.3 eV": 0.32, "0 to 1.5 eV": 0.5}, "shares_at_the_fermi_level_percent": {"In 5p": 55, "Sr 4d": 37, "In 5s": 4, "the rest": 4}, "states_at_the_fermi_level_per_eV_per_atom_of_its_element": {"Sr 4d": 0.4, "In 5s": 0.032, "In 5p": 0.4}}, "structure": {"cell": {"a": 11.327, "b": 16.853, "c": 6.705}, "sites": [["Sr", "16b", 0.0783, 0.1973, 0], ["In", "8a", 0, 0, 0.1928], ["In", "16b", 0.0724, 0.1216, 0.5122]], "relaxed_in": "r²SCAN", "starting_structure": "a calculated one from the Alexandria database"}, "ground_state": {"method": "r²SCAN", "program": "our DFT code", "energy_above_hull_meV_per_atom": 46, "magnetic_order": "none"}, "notes_on_the_results": {"notes": ["Within 1.5 eV of the Fermi level the density of states, per eV and atom and averaged over about 0.1 eV, is highest (0.85) at −0.55 eV. It stays above half of that from −1.43 to +0.03 eV. Within 1.5 eV of the Fermi level it is lowest (0.24) at +0.30 eV."]}, "run_times": {"this_property": ["Our DFT code, r²SCAN single point with density of states, 2 runs (10 atoms, 7×7×7 k-mesh, 12×12×12 k-mesh for the density of states): 78 to 83 s each on 16 vCPUs (AMD EPYC).", "Of these, the runs added for the analysis of the shells (methods run: r²SCAN) used 22 vCPU-minutes.", "Of these, the runs added for the analysis of the Fermi level (methods run: r²SCAN) used 21 vCPU-minutes.", "A calculation may also rest on runs that weren't added for it."]}}